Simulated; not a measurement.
{"material": "amorphous HfSiO₄ on Si₃Ge", "family": "amorphous insulators on silicon, germanium and other cubic channels", "design": {"channel": "Si3Ge", "host": "Si", "guest": "Hf", "share": 0.5, "nitrogen": 0}, "what": "one periodic stack of amorphous HfSiO₄ and Si₃Ge(001), with two interfaces", "formula": "Hf20Ge24O96Si84", "method": "A stack is periodic, with two abrupt interfaces on Si₃Ge(001), and has no native oxide, interlayer, hydrogen or fixed charge. The insulator has just enough extra anions to take the electrons of the faces' cut bonds. The channel is an unstrained, ordered cell of eight atoms, and not a random alloy. The insulator was melted and quenched between the faces by the learned potential PET-MAD, with every mass set to 25 u, under restraints that keep the channel whole, its back bonds free of anions, the anions apart and the film unpolarised. Then r²SCAN relaxed it for up to about eight steps at one k-point, with the channel's inner planes held, and lined up the two sides by the potentials at their atoms. The insulator's edges are medians over 6 cells of the glass alone, which PET-MAD quenched and r²SCAN relaxed. They are from PBE0 with 1/ε∞ of exact exchange, in one snapshot of PET-MAD's zero-point and 300 K vibrations. The channel's edges are HSE06's at r²SCAN's lattice, with the valence edge raised as spin–orbit coupling raises r²SCAN's. The code is our DFT code, but for the channel's lattice and spin–orbit shift and the glass's ε∞, which are VASP's.", "check_against_measurements": {"summary": "This method failed its check, against internal photoemission from one group on 12 channels and photoemission from seven groups on silicon. Between channels, a change in the insulator's conduction edge over the channel's valence edge was 0.68 eV off (root mean square), where 0.5 was allowed and predicting no change gives 0.70. A change of insulator was 0.69 eV off for electrons, against 0.64, and 0.87 for holes, against 0.92. Without silica, both were about twice as far off as predicting no change. Against internal photoemission, the conduction edges of insulators other than silica lay 0.5 eV too low on silicon, on average, and 0.5 eV too high on germanium. Barriers for holes were 0.7 eV too high on average, and Al₂O₃'s and HfO₂'s on silicon 0.9 to 2.3 eV too high. Nine of the alloy channels weren't compared, SiGe among them. The channel's gap, which the barrier for electrons subtracts, is unchecked, as are the density, the permittivity and the bonds.", "properties": {}}, "caveats": ["The potential feels no long-range field, and it sets where the ions near the interface end up, and so the interface's dipole. Melting eight pairs again in r²SCAN moved their mean barriers by up to 0.7 eV, and the standard errors leave that out.", "A stack has a gap if r²SCAN gives it over 0.3 eV at its one k-point. The others are averaged in, and the mean is unsound if they are the majority.", "By our own rule, a cell is partly crystallised if its cations' strongest Bragg peak is over half a perfect crystal's. Glassy ones have 0.15 to 0.4 of it, and some lie between.", "The hybrid's gaps of these glasses can miss those of real films by about 2 eV either way. Silica's is 9.9 eV against a measured 8.9 (Afanas'ev and Stesmans, 2000)."], "against_photoemission": "This very pair wasn't compared. In the check's Si₀.₆Hf₀.₄O₂ on Si, the insulator's conduction edge over the channel's valence edge is 0.28 eV above one group's measured value, and the barrier for holes is 1.22 eV above one group's measured value. This design may miss by another amount.", "this_stack": {"electron_barrier_ev": 2.901, "hole_barrier_ev": 3.744, "r2scan_gap_at_one_k_point_ev": 1.184}, "mean_of_all_stacks": {"electron_barrier_ev": 2.419, "hole_barrier_ev": 4.226, "percent_with_a_gap": 80.0}, "partly_crystallised": false, "strongest_bragg_peak_of_the_cations": 0.27, "mean_atom_of_the_channel_faces": {"bonds_to_insulator_anions": 2.0, "bonds_to_insulator_cations": 0.0, "bonds_along_the_face": 0.0, "share_with_under_four_bonds": 0.0}, "largest_force_left_ev_angstrom": 0.088, "quench_ps": 13.8, "structure_from_learned_potential": {"lattice_angstrom": [[10.99, 0.0, 0.0], [0.0, 10.99, 0.0], [0.0, 0.0, 32.257]], "sites_fractional": [["Si", 0.0382, 0.0223, 0.4236], ["Si", 0.2375, 0.2304, 0.4219], ["Si", 0.9751, 0.4791, 0.4304], ["Si", 0.2666, 0.7743, 0.4234], ["Si", 0.4734, 0.9828, 0.4306], ["Si", 0.7774, 0.2684, 0.4232], ["Si", 0.5242, 0.5231, 0.4305], ["Si", 0.7327, 0.7253, 0.4336], ["Ge", 0.1224, 0.379, 0.3859], ["Si", 0.3832, 0.1253, 0.3832], ["Ge", 0.1287, 0.8758, 0.3794], ["Si", 0.3822, 0.628, 0.3868], ["Ge", 0.6248, 0.377, 0.386], ["Si", 0.886, 0.1264, 0.3836], ["Ge", 0.6256, 0.8734, 0.3905], ["Si", 0.8756, 0.6275, 0.3882], ["Si", 0.003, 0.2525, 0.3404], ["Ge", 0.2566, 0.0049, 0.3387], ["Si", 0.9966, 0.7475, 0.3418], ["Ge", 0.2537, 0.5042, 0.3428], ["Si", 0.503, 0.2525, 0.3415], ["Ge", 0.7514, 0.9992, 0.3436], ["Si", 0.5028, 0.7523, 0.3427], ["Ge", 0.7525, 0.5037, 0.3419], ["Si", 0.1236, 0.1264, 0.2981], ["Si", 0.3764, 0.3736, 0.2981], ["Si", 0.1236, 0.6264, 0.2981], ["Si", 0.3764, 0.8736, 0.2981], ["Si", 0.6236, 0.1264, 0.2981], ["Si", 0.8764, 0.3736, 0.2981], ["Si", 0.6236, 0.6264, 0.2981], ["Si", 0.8764, 0.8736, 0.2981], ["Si", 0.9986, 0.0014, 0.2565], ["Si", 0.2514, 0.2486, 0.2565], ["Si", 0.9986, 0.5014, 0.2565], ["Si", 0.2514, 0.7486, 0.2565], ["Si", 0.4986, 0.0014, 0.2565], ["Si", 0.7514, 0.2486, 0.2565], ["Si", 0.4986, 0.5014, 0.2565], ["Si", 0.7514, 0.7486, 0.2565], ["Ge", 0.1236, 0.3736, 0.2139], ["Si", 0.3764, 0.1264, 0.2139], ["Ge", 0.1236, 0.8736, 0.2139], ["Si", 0.3764, 0.6264, 0.2139], ["Ge", 0.6236, 0.3736, 0.2139], ["Si", 0.8764, 0.1264, 0.2139], ["Ge", 0.6236, 0.8736, 0.2139], ["Si", 0.8764, 0.6264, 0.2139], ["Si", 0.9986, 0.2486, 0.1704], ["Ge", 0.2514, 0.0014, 0.1704], ["Si", 0.9986, 0.7486, 0.1704], ["Ge", 0.2514, 0.5014, 0.1704], ["Si", 0.4986, 0.2486, 0.1704], ["Ge", 0.7514, 0.0014, 0.1704], ["Si", 0.4986, 0.7486, 0.1704], ["Ge", 0.7514, 0.5014, 0.1704], ["Si", 0.1236, 0.1264, 0.1278], ["Si", 0.3764, 0.3736, 0.1278], ["Si", 0.1236, 0.6264, 0.1278], ["Si", 0.3764, 0.8736, 0.1278], ["Si", 0.6236, 0.1264, 0.1278], ["Si", 0.8764, 0.3736, 0.1278], ["Si", 0.6236, 0.6264, 0.1278], ["Si", 0.8764, 0.8736, 0.1278], ["Si", 0.0051, 0.9948, 0.0895], ["Si", 0.2494, 0.2509, 0.0874], ["Si", 0.994, 0.5056, 0.0848], ["Si", 0.2539, 0.7467, 0.0829], ["Si", 0.5001, 0.0009, 0.0848], ["Si", 0.7462, 0.2529, 0.0848], ["Si", 0.4941, 0.508, 0.0829], ["Si", 0.7514, 0.7465, 0.0854], ["Ge", 0.1141, 0.3683, 0.0455], ["Si", 0.3781, 0.1353, 0.0449], ["Ge", 0.1288, 0.8808, 0.0436], ["Si", 0.3701, 0.628, 0.0339], ["Ge", 0.622, 0.3843, 0.0397], ["Si", 0.8765, 0.1129, 0.0509], ["Ge", 0.6153, 0.8599, 0.0423], ["Si", 0.878, 0.6332, 0.0395], ["Si", 0.0054, 0.2176, 0.0086], ["Ge", 0.2348, 0.0344, 0.9999], ["Si", 0.0018, 0.769, 0.9996], ["Ge", 0.2462, 0.4637, 0.9945], ["Si", 0.4753, 0.2749, 0.0007], ["Ge", 0.7785, 0.9662, 0.0063], ["Si", 0.5069, 0.7463, 0.9892], ["Ge", 0.7269, 0.5361, 0.9925], ["O", 0.8978, 0.8641, 0.978], ["O", 0.7121, 0.0266, 0.9613], ["O", 0.0175, 0.5254, 0.4765], ["Si", 0.5469, 0.2276, 0.7684], ["Si", 0.0937, 0.0089, 0.7353], ["O", 0.5936, 0.7665, 0.8165], ["O", 0.7432, 0.223, 0.9156], ["O", 0.3076, 0.423, 0.7527], ["O", 0.5311, 0.489, 0.7168], ["O", 0.9739, 0.3139, 0.9042], ["O", 0.2496, 0.959, 0.5186], ["Hf", 0.705, 0.6467, 0.6073], ["O", 0.2394, 0.4871, 0.5021], ["O", 0.137, 0.1286, 0.4359], ["Si", 0.1744, 0.6844, 0.5848], ["Si", 0.9948, 0.896, 0.5878], ["Si", 0.0806, 0.9538, 0.852], ["O", 0.3349, 0.5158, 0.6715], ["Si", 0.7975, 0.829, 0.5237], ["O", 0.0941, 0.6286, 0.5457], ["O", 0.1021, 0.7151, 0.9676], ["O", 0.5033, 0.025, 0.4777], ["O", 0.8365, 0.1709, 0.693], ["O", 0.7741, 0.4879, 0.6235], ["Si", 0.3584, 0.2373, 0.5746], ["O", 0.3863, 0.3297, 0.5368], ["Hf", 0.4249, 0.953, 0.5298], ["O", 0.9207, 0.0701, 0.9213], ["O", 0.2882, 0.6851, 0.7855], ["O", 0.5397, 0.6333, 0.586], ["Si", 0.2104, 0.1861, 0.8592], ["O", 0.854, 0.443, 0.7077], ["O", 0.3656, 0.8799, 0.4357], ["O", 0.4465, 0.1149, 0.5684], ["Si", 0.1001, 0.5021, 0.5176], ["Si", 0.9589, 0.6127, 0.8591], ["O", 0.7245, 0.934, 0.7794], ["Si", 0.6417, 0.1313, 0.935], ["O", 0.6746, 0.2398, 0.5572], ["O", 0.9134, 0.8589, 0.626], ["O", 0.1138, 0.1391, 0.9877], ["Hf", 0.7618, 0.1348, 0.5181], ["O", 0.8234, 0.5709, 0.8506], ["O", 0.7293, 0.5444, 0.7647], ["Si", 0.8887, 0.2114, 0.9265], ["O", 0.557, 0.0587, 0.9031], ["O", 0.2164, 0.2091, 0.5811], ["Si", 0.7314, 0.7918, 0.6972], ["O", 0.3225, 0.0875, 0.8654], ["O", 0.0639, 0.5164, 0.879], ["O", 0.7254, 0.1959, 0.4631], ["O", 0.5765, 0.3621, 0.7869], ["O", 0.2219, 0.2408, 0.8136], ["O", 0.4595, 0.8258, 0.9508], ["O", 0.9568, 0.2548, 0.6298], ["Hf", 0.1102, 0.7176, 0.7709], ["O", 0.1165, 0.8779, 0.8956], ["O", 0.6789, 0.7633, 0.6515], ["O", 0.064, 0.0617, 0.6867], ["Hf", 0.5983, 0.1798, 0.6063], ["Hf", 0.8887, 0.0385, 0.6512], ["O", 0.5478, 0.6035, 0.8776], ["Si", 0.8509, 0.5667, 0.7363], ["O", 0.4633, 0.7757, 0.5185], ["Hf", 0.1162, 0.8539, 0.5052], ["O", 0.8724, 0.3741, 0.4393], ["O", 0.8285, 0.6853, 0.7068], ["O", 0.9367, 0.9223, 0.8492], ["Hf", 0.8067, 0.3463, 0.661], ["O", 0.0157, 0.9505, 0.4672], ["Hf", 0.8079, 0.0584, 0.747], ["O", 0.7318, 0.8104, 0.9034], ["O", 0.2315, 0.0537, 0.7509], ["O", 0.1899, 0.7418, 0.4656], ["O", 0.7991, 0.9301, 0.6973], ["O", 0.4486, 0.8705, 0.5865], ["O", 0.9743, 0.5964, 0.7605], ["O", 0.4306, 0.2905, 0.6153], ["Hf", 0.0365, 0.2285, 0.5729], ["O", 0.1564, 0.4676, 0.9467], ["O", 0.3695, 0.3618, 0.9816], ["O", 0.612, 0.6493, 0.9752], ["Hf", 0.3438, 0.9935, 0.8057], ["Si", 0.5932, 0.4921, 0.7645], ["Hf", 0.1438, 0.7001, 0.9065], ["Si", 0.1872, 0.5527, 0.6704], ["O", 0.4365, 0.1576, 0.7924], ["O", 0.9472, 0.703, 0.9006], ["O", 0.7629, 0.7262, 0.5563], ["O", 0.9299, 0.169, 0.5286], ["O", 0.6312, 0.6195, 0.4452], ["O", 0.0525, 0.6896, 0.831], ["O", 0.6772, 0.1689, 0.7632], ["Si", 0.6038, 0.8514, 0.7767], ["O", 0.1275, 0.8279, 0.5799], ["O", 0.2954, 0.0155, 0.9508], ["O", 0.727, 0.9576, 0.5258], ["O", 0.0917, 0.0992, 0.8606], ["O", 0.1014, 0.4363, 0.6664], ["O", 0.6206, 0.7845, 0.7305], ["Hf", 0.276, 0.245, 0.7561], ["O", 0.2833, 0.2599, 0.6823], ["O", 0.7368, 0.0761, 0.6195], ["O", 0.2032, 0.3008, 0.891], ["O", 0.4611, 0.4629, 0.4719], ["Hf", 0.4104, 0.9594, 0.9081], ["Hf", 0.7114, 0.6327, 0.8964], ["Si", 0.3483, 0.3922, 0.4936], ["O", 0.0562, 0.3903, 0.5458], ["O", 0.7725, 0.5184, 0.9412], ["Hf", 0.36, 0.5791, 0.739], ["O", 0.5502, 0.2083, 0.9644], ["O", 0.4908, 0.579, 0.7861], ["O", 0.088, 0.8617, 0.7355], ["Hf", 0.888, 0.8917, 0.9072], ["O", 0.7971, 0.7761, 0.4765], ["O", 0.4714, 0.2452, 0.7246], ["Hf", 0.4383, 0.6885, 0.8389], ["Si", 0.4478, 0.7335, 0.567], ["O", 0.9799, 0.056, 0.7635], ["O", 0.6261, 0.2983, 0.6547], ["O", 0.4711, 0.9182, 0.772], ["Hf", 0.1057, 0.2578, 0.6799], ["O", 0.0101, 0.0414, 0.5952], ["O", 0.3008, 0.284, 0.4637], ["O", 0.3131, 0.6709, 0.5722], ["O", 0.3001, 0.6705, 0.8831], ["O", 0.1716, 0.9106, 0.815], ["Hf", 0.4416, 0.3568, 0.6768], ["O", 0.905, 0.2604, 0.9748], ["O", 0.1028, 0.269, 0.7376], ["Si", 0.0983, 0.3933, 0.9066], ["O", 0.1508, 0.6385, 0.6307], ["O", 0.1872, 0.6312, 0.7139], ["O", 0.4018, 0.8731, 0.8524], ["O", 0.9427, 0.8637, 0.5396]]}, "structure_after_r2scan": {"lattice_angstrom": [[10.99, 0.0, 0.0], [0.0, 10.99, 0.0], [0.0, 0.0, 32.257]], "sites_fractional": [["Si", 0.0369, 0.0175, 0.4232], ["Si", 0.2348, 0.2239, 0.4215], ["Si", 0.9702, 0.4746, 0.4286], ["Si", 0.2704, 0.7752, 0.4221], ["Si", 0.4758, 0.9816, 0.4289], ["Si", 0.7737, 0.266, 0.4216], ["Si", 0.5199, 0.5196, 0.4297], ["Si", 0.7294, 0.7182, 0.431], ["Ge", 0.1215, 0.3754, 0.3862], ["Si", 0.3821, 0.1235, 0.3829], ["Ge", 0.129, 0.8746, 0.3788], ["Si", 0.3816, 0.6267, 0.3863], ["Ge", 0.6215, 0.3748, 0.3854], ["Si", 0.8848, 0.1232, 0.384], ["Ge", 0.6254, 0.8703, 0.3897], ["Si", 0.8751, 0.6248, 0.387], ["Si", 0.0014, 0.25, 0.3403], ["Ge", 0.2561, 0.0044, 0.338], ["Si", 0.9964, 0.7466, 0.341], ["Ge", 0.2522, 0.5026, 0.3425], ["Si", 0.5009, 0.2507, 0.3407], ["Ge", 0.751, 0.9984, 0.3429], ["Si", 0.5018, 0.7507, 0.3419], ["Ge", 0.7507, 0.502, 0.3412], ["Si", 0.1236, 0.1264, 0.2981], ["Si", 0.3764, 0.3736, 0.2981], ["Si", 0.1236, 0.6264, 0.2981], ["Si", 0.3764, 0.8736, 0.2981], ["Si", 0.6236, 0.1264, 0.2981], ["Si", 0.8764, 0.3736, 0.2981], ["Si", 0.6236, 0.6264, 0.2981], ["Si", 0.8764, 0.8736, 0.2981], ["Si", 0.9986, 0.0014, 0.2565], ["Si", 0.2514, 0.2486, 0.2565], ["Si", 0.9986, 0.5014, 0.2565], ["Si", 0.2514, 0.7486, 0.2565], ["Si", 0.4986, 0.0014, 0.2565], ["Si", 0.7514, 0.2486, 0.2565], ["Si", 0.4986, 0.5014, 0.2565], ["Si", 0.7514, 0.7486, 0.2565], ["Ge", 0.1236, 0.3736, 0.2139], ["Si", 0.3764, 0.1264, 0.2139], ["Ge", 0.1236, 0.8736, 0.2139], ["Si", 0.3764, 0.6264, 0.2139], ["Ge", 0.6236, 0.3736, 0.2139], ["Si", 0.8764, 0.1264, 0.2139], ["Ge", 0.6236, 0.8736, 0.2139], ["Si", 0.8764, 0.6264, 0.2139], ["Si", 0.9986, 0.2486, 0.1704], ["Ge", 0.2514, 0.0014, 0.1704], ["Si", 0.9986, 0.7486, 0.1704], ["Ge", 0.2514, 0.5014, 0.1704], ["Si", 0.4986, 0.2486, 0.1704], ["Ge", 0.7514, 0.0014, 0.1704], ["Si", 0.4986, 0.7486, 0.1704], ["Ge", 0.7514, 0.5014, 0.1704], ["Si", 0.1236, 0.1264, 0.1278], ["Si", 0.3764, 0.3736, 0.1278], ["Si", 0.1236, 0.6264, 0.1278], ["Si", 0.3764, 0.8736, 0.1278], ["Si", 0.6236, 0.1264, 0.1278], ["Si", 0.8764, 0.3736, 0.1278], ["Si", 0.6236, 0.6264, 0.1278], ["Si", 0.8764, 0.8736, 0.1278], ["Si", 0.0044, 0.996, 0.0899], ["Si", 0.2487, 0.2519, 0.0868], ["Si", 0.9945, 0.5047, 0.0852], ["Si", 0.2527, 0.7477, 0.0831], ["Si", 0.4996, 0.0014, 0.0849], ["Si", 0.7451, 0.2532, 0.0849], ["Si", 0.4942, 0.5067, 0.0828], ["Si", 0.7492, 0.7475, 0.0861], ["Ge", 0.1116, 0.3689, 0.0443], ["Si", 0.3775, 0.1346, 0.0444], ["Ge", 0.1284, 0.8834, 0.0438], ["Si", 0.3687, 0.628, 0.0339], ["Ge", 0.6201, 0.3817, 0.0391], ["Si", 0.8763, 0.1143, 0.0512], ["Ge", 0.6149, 0.8611, 0.0424], ["Si", 0.8749, 0.632, 0.0412], ["Si", 0.005, 0.2158, 0.0082], ["Ge", 0.234, 0.0356, 0.0], ["Si", 0.9971, 0.7686, 0.0029], ["Ge", 0.2458, 0.4649, 0.9941], ["Si", 0.4718, 0.2745, 0.9998], ["Ge", 0.7773, 0.9689, 0.0074], ["Si", 0.5079, 0.7431, 0.9902], ["Ge", 0.7267, 0.5341, 0.9946], ["O", 0.8943, 0.8623, 0.9798], ["O", 0.702, 0.029, 0.9641], ["O", 0.0097, 0.5245, 0.4748], ["Si", 0.5334, 0.2158, 0.7664], ["Si", 0.0775, 0.9912, 0.7338], ["O", 0.5836, 0.7511, 0.8149], ["O", 0.7418, 0.2199, 0.9154], ["O", 0.2889, 0.4052, 0.7519], ["O", 0.5105, 0.4739, 0.7151], ["O", 0.9755, 0.306, 0.9043], ["O", 0.2382, 0.9435, 0.5165], ["Hf", 0.6968, 0.6348, 0.604], ["O", 0.2306, 0.4783, 0.4991], ["O", 0.1353, 0.1228, 0.437], ["Si", 0.1664, 0.6804, 0.5838], ["Si", 0.9828, 0.8875, 0.5857], ["Si", 0.0786, 0.9456, 0.8565], ["O", 0.3161, 0.4949, 0.6684], ["Si", 0.7909, 0.8193, 0.5212], ["O", 0.096, 0.6296, 0.5415], ["O", 0.0936, 0.7086, 0.971], ["O", 0.51, 0.0227, 0.4764], ["O", 0.8187, 0.156, 0.6898], ["O", 0.7573, 0.472, 0.6187], ["Si", 0.3386, 0.2246, 0.5706], ["O", 0.375, 0.3273, 0.5367], ["Hf", 0.4155, 0.9406, 0.5234], ["O", 0.9135, 0.0634, 0.924], ["O", 0.2613, 0.6632, 0.7827], ["O", 0.5327, 0.624, 0.5824], ["Si", 0.2088, 0.1761, 0.8602], ["O", 0.8253, 0.4265, 0.703], ["O", 0.3657, 0.8818, 0.4382], ["O", 0.4231, 0.1018, 0.5626], ["Si", 0.0931, 0.498, 0.5153], ["Si", 0.9457, 0.6063, 0.8586], ["O", 0.704, 0.925, 0.7769], ["Si", 0.638, 0.1309, 0.935], ["O", 0.6484, 0.2219, 0.5563], ["O", 0.8982, 0.8461, 0.6227], ["O", 0.114, 0.1401, 0.9864], ["Hf", 0.7364, 0.126, 0.5149], ["O", 0.8089, 0.562, 0.8547], ["O", 0.7105, 0.5299, 0.7625], ["Si", 0.8867, 0.2067, 0.9271], ["O", 0.5566, 0.0533, 0.9033], ["O", 0.1953, 0.1995, 0.5749], ["Si", 0.7166, 0.7766, 0.6955], ["O", 0.3248, 0.0826, 0.8663], ["O", 0.0563, 0.5111, 0.8767], ["O", 0.7125, 0.1959, 0.4606], ["O", 0.5577, 0.3506, 0.7852], ["O", 0.21, 0.2125, 0.8122], ["O", 0.4595, 0.8201, 0.9512], ["O", 0.9371, 0.2437, 0.6265], ["Hf", 0.0862, 0.6903, 0.7661], ["O", 0.112, 0.8625, 0.8985], ["O", 0.6663, 0.7451, 0.6498], ["O", 0.0461, 0.0442, 0.685], ["Hf", 0.5721, 0.1554, 0.6041], ["Hf", 0.8693, 0.024, 0.6482], ["O", 0.5346, 0.5994, 0.8791], ["Si", 0.8308, 0.5465, 0.7331], ["O", 0.4446, 0.7602, 0.515], ["Hf", 0.1077, 0.8366, 0.503], ["O", 0.868, 0.3704, 0.439], ["O", 0.8154, 0.6722, 0.7063], ["O", 0.9342, 0.9185, 0.8523], ["Hf", 0.784, 0.3292, 0.6563], ["O", 0.0123, 0.9406, 0.4658], ["Hf", 0.792, 0.0456, 0.7443], ["O", 0.729, 0.801, 0.9059], ["O", 0.2151, 0.0375, 0.748], ["O", 0.1888, 0.7347, 0.4623], ["O", 0.7823, 0.9152, 0.695], ["O", 0.4593, 0.868, 0.5806], ["O", 0.9589, 0.5611, 0.7554], ["O", 0.4053, 0.2664, 0.6138], ["Hf", 0.0155, 0.2248, 0.5697], ["O", 0.1562, 0.4705, 0.9438], ["O", 0.365, 0.3605, 0.9806], ["O", 0.6117, 0.6457, 0.9746], ["Hf", 0.3343, 0.9826, 0.8068], ["Si", 0.5734, 0.4801, 0.7625], ["Hf", 0.1365, 0.6819, 0.9107], ["Si", 0.1694, 0.5331, 0.6666], ["O", 0.4264, 0.1425, 0.7904], ["O", 0.9473, 0.6958, 0.9002], ["O", 0.7559, 0.7147, 0.5532], ["O", 0.9018, 0.169, 0.5274], ["O", 0.6279, 0.6145, 0.4445], ["O", 0.019, 0.6797, 0.824], ["O", 0.6648, 0.1609, 0.7603], ["Si", 0.5874, 0.8361, 0.775], ["O", 0.1167, 0.8219, 0.5807], ["O", 0.2957, 0.0106, 0.9511], ["O", 0.7192, 0.9467, 0.5235], ["O", 0.093, 0.0894, 0.8685], ["O", 0.0834, 0.417, 0.6632], ["O", 0.6059, 0.7705, 0.7287], ["Hf", 0.2602, 0.226, 0.754], ["O", 0.2646, 0.2407, 0.6813], ["O", 0.7156, 0.0592, 0.6178], ["O", 0.2039, 0.3014, 0.8875], ["O", 0.4561, 0.4586, 0.471], ["Hf", 0.4102, 0.9536, 0.9086], ["Hf", 0.698, 0.6248, 0.9001], ["Si", 0.3432, 0.3865, 0.4922], ["O", 0.044, 0.3907, 0.5447], ["O", 0.7702, 0.5105, 0.9432], ["Hf", 0.3386, 0.5616, 0.7373], ["O", 0.5445, 0.2132, 0.9619], ["O", 0.4717, 0.5678, 0.7842], ["O", 0.0711, 0.8438, 0.7353], ["Hf", 0.8844, 0.8842, 0.9095], ["O", 0.7942, 0.7685, 0.474], ["O", 0.4558, 0.2307, 0.7228], ["Hf", 0.4278, 0.6776, 0.8388], ["Si", 0.4433, 0.7279, 0.5645], ["O", 0.963, 0.0398, 0.7613], ["O", 0.604, 0.28, 0.6507], ["O", 0.4514, 0.8968, 0.7713], ["Hf", 0.0867, 0.2394, 0.6788], ["O", 0.9923, 0.0333, 0.5927], ["O", 0.3011, 0.275, 0.4631], ["O", 0.3081, 0.676, 0.5766], ["O", 0.286, 0.6605, 0.8812], ["O", 0.1667, 0.9112, 0.8183], ["Hf", 0.4229, 0.3383, 0.6743], ["O", 0.9035, 0.2588, 0.9748], ["O", 0.086, 0.2538, 0.7362], ["Si", 0.0969, 0.3899, 0.9044], ["O", 0.1326, 0.6183, 0.6268], ["O", 0.1682, 0.6125, 0.7095], ["O", 0.3981, 0.8636, 0.8534], ["O", 0.9348, 0.8528, 0.5375]]}, "definitions": "The barrier for holes is the channel's valence edge less the insulator's, and that for electrons is the insulator's conduction edge less the channel's. By our own rule, the glass's valence edge passes over one filled level for every 20 anions, which in oxides usually puts it 0.2 to 0.7 eV under the highest, and with nitrogen can put it further. Its conduction edge passes over up to as many empty levels that are spread over fewer than ten atoms.", "run_times": ["r²SCAN and HSE06 on the channel's crystal in our DFT code (8 atoms): 120 s on 16 vCPUs (Intel Xeon).", "melt, quench and vibrations of the glass with PET-MAD, 6 runs (108 atoms): 848 to 2,033 s each on 4 vCPUs (AMD EPYC, Intel Xeon).", "r²SCAN relaxation of the glass in our DFT code, 6 runs (108 atoms): 125 to 521 s each on 16 vCPUs (AMD EPYC, Intel Xeon).", "levels of the glass in our DFT code, once with HSE06 and twice with dielectric-dependent PBE0, 6 runs (108 atoms): 339 to 556 s each on 16 vCPUs (AMD EPYC).", "melt and quench of the insulator on the channel with PET-MAD, 10 runs (224 atoms): 1,033 to 1,814 s each on 16 vCPUs (AMD EPYC).", "r²SCAN relaxation of the stack in our DFT code, 10 runs (224 atoms): 149 to 433 s each on 16 vCPUs (AMD EPYC, Intel Xeon)."]}